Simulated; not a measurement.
{"formula": "Nb2FeSi2", "space_group": "Immm", "property": "plasma frequency and Fermi velocity", "method": {"name": "r²SCAN", "program": "The DFT code and BoltzTraP2 26.3.1", "known_error": "In our tests on 28 metals, its plasma frequencies missed the measured ones by 13% in the median and were mostly too high, most of all in the magnets Fe and FeSn, at 1.7 and 2.6 times the measured."}, "notes": ["BoltzTraP2 interpolated the bands from 3263 irreducible k-points. The sums over the Fermi surface are at 300 K, without spin–orbit coupling. The plasma frequency is Drude's, unscreened. All electrons are taken to have one mean free path λ, which isn't calculated. Correlations that make electrons heavier are left out.", "These are the figures of the magnetic order that is given, and can change much with that order.", "The remaining notes are on the crystal's structure and ground state.", "r²SCAN puts the magnetic metals Cr, Fe and Co too low in energy beside many of their compounds, so one that has been made can seem unstable, most of all where that element is among its competing phases.", "r²SCAN can give a metal moments that are too large, or that the real one lacks, and can choose the wrong order."], "caution": "The crystal's structure or ground state is in some doubt; see the notes after the results.", "structure": {"cell": {"a": 3.676, "b": 5.051, "c": 7.718}, "sites": [["Nb", "4i", 0, 0, 0.2982], ["Fe", "2b", 0, 0.5, 0.5], ["Si", "4g", 0, 0.2643, 0]], "relaxed_in": "r²SCAN", "starting_structure": "a guess, made by putting other elements into another crystal's structure, and relaxing or resizing it with learned potentials"}, "values": {"plasma_frequency_eV": 3.3, "rms_fermi_velocity_1e5_m_per_s": 3.54, "resistivity_times_mean_free_path_1e-16_ohm_m2": 17.4, "lowest_plasma_frequency_eV": 2.92, "highest_plasma_frequency_eV": 3.53, "resistivity_times_mean_free_path_along_best_axis_1e-16_ohm_m2": 15.4, "resistivity_times_mean_free_path_along_worst_axis_1e-16_ohm_m2": 22.8, "spin_polarisation_of_current_percent": -20}, "ground_state": {"method": "r²SCAN", "program": "dft", "energy_above_hull_meV_per_atom": 15, "magnetic_order": "ferromagnetic", "kind_of_order_is_decided_in_this_method": false}, "notes_on_the_results": {"notes": ["The plasma frequency is 3.53 eV along b, 3.40 along a and 2.92 along c, with a root mean square of 3.30.", "The resistivity times λ is 15.4 × 10⁻¹⁶ Ω m² along a, 15.7 along b and 22.8 along c, with a harmonic mean of 17.4.", "The mean plasma frequency is 2.08 eV for the majority spin and 2.55 eV for the minority spin, which add in squares. In these sums the two spins have 0.12 and 0.35 states per eV and atom, with root-mean-square velocities of 4.37 and 3.19 × 10⁵ m/s. With one relaxation time, the current's spin polarisation is 20%, in favour of the minority spin.", "The remaining notes are on the crystal's structure and ground state.", "The magnetic order is undecided, since the lowest states are too close to rank with confidence."]}, "run_times": {"this_property": ["r²SCAN single point with band energies, 9 runs (5 atoms, 1,536 k-points, spin-polarised): from 12 s (bands at 188 k-points) to 30 s (bands at 1,088 k-points) on 16 vCPUs (AMD EPYC), summing to 2.5 min.", "BoltzTraP2, band interpolation and Boltzmann transport, 3 runs (5 atoms, 9 bands): from 5 s (188 irreducible k-points) to 10 s (1,151 irreducible k-points) on 4 vCPUs (AMD EPYC), summing to 22 s.", "BoltzTraP2, band interpolation and Boltzmann transport (5 atoms, 9 bands, 3,263 irreducible k-points): 39 s on 32 vCPUs (Intel Xeon).", "Together these used 63 vCPU-minutes."]}}